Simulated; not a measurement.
{"formula": "Ra2PoF8", "space_group": "Imm2", "property": "spin–orbit splittings at the band edges", "method": {"name": "r²SCAN with spin–orbit coupling", "program": "dft", "known_error": "In our tests on 11 semiconductors with no atom heavier than tellurium, r²SCAN's split-off energies were typically 5% under the measured ones (in Carrier and Wei, arXiv:cond-mat/0403409), while its gaps are usually too narrow, and its spin splittings have had only one test against measurement (Sakano et al., arXiv:1205.3005)."}, "notes": ["The bands, and so the gap, were made self-consistent with spin–orbit coupling, with no atom moved.", "Coordinates of k are in the reciprocal axes of the conventional cell.", "The remaining notes are on the crystal's structure and ground state.", "Nearly all the compounds of Po and Ra from which the hull is built are copies of like elements' compounds, so a missing competing phase is likelier than usual.", "Without spin–orbit coupling, the gap in r²SCAN of a compound of Pb, Bi or Po can be far wider than the real one, as it is in PbTe and Bi₂Te₃.", "With spin–orbit coupling a gap in r²SCAN is usually too narrow, so it needn't be nearer the real one than the gap without."], "structure": {"cell": {"a": 6.073, "b": 12.358, "c": 4.729}, "sites": [["Ra", "4d", 0, 0.3167, 0], ["Po", "2a", 0, 0, 0.1881], ["F", "4c", 0.2582, 0, 0.4897], ["F", "4d", 0, 0.1649, 0.4363], ["F", "8e", 0.2446, 0.1211, 0.9965]], "relaxed_in": "r²SCAN", "starting_structure": "a guess, made by putting other elements into another crystal's structure, with its cell estimated from like compounds, by learned potentials and a fit to DFT's volumes"}, "values": {"r²SCAN_gap_without_the_coupling_eV": 5.46, "r²SCAN_gap_with_the_coupling_eV": 4.24, "valence_top_at": "near k = (0.33, 1, 0)", "conduction_bottom_at": "near k = (0, 0.92, 0)", "valence_spin_splitting_meV": 16, "conduction_spin_splitting_meV": 18, "conduction_spin_splitting_coefficient_α_eV_Å": 0.22}, "ground_state": {"method": "r²SCAN", "program": "dft", "energy_above_hull_meV_per_atom": 2, "magnetic_order": "none"}, "notes_on_the_results": {"notes": ["Without the coupling, neither edge is a threefold level that lies clear of the other bands, so no split-off energy is given.", "Spins at the valence edge: the band's two branches lie 16 meV apart, with their spins along [0 1 0]. The edge is a valley away from the k-points at which time reversal makes them meet, so it has no linear coefficient. Of such points the band comes nearest to the edge at the zone-boundary point k = (0, 1, 0), 46 meV lower, near which its branches part by 2αk, with α of 0.06 eV Å along [0 1 0], under 0.05 along [1 0 0], and next to nothing at right angles to both.", "Spins at the conduction edge: the band's two branches lie 18 meV apart. The edge lies 0.042 Å⁻¹ from the zone-boundary point k = (0, 1, 0), where time reversal makes them meet, and 4.2 meV lower than the band there. Near that point they part by 2αk, with a linear coefficient α of 0.22 eV Å along [0 1 0], 0.15 along [1 0 0], and next to nothing at right angles to both. The spins mix Rashba's pattern with Dresselhaus's. Their component along any one axis makes up at most 90% of their squared length, with each direction of k weighted by its splitting squared. But the spin–orbit field that splits the branches keeps less to one axis than the spins do, since they follow it more fully along some axes than along others. The field's share, which is the largest α² over the sum of α² along α's three principal axes, is 67%, and counts as the overall share. Rashba's pattern makes up 80% of the spins' squared length, with the same weights.", "The remaining notes are on the crystal's structure and ground state.", "The crystal's relaxation began in space group Cm with 11 atoms in the primitive cell, and ended within 0.03 Å of the higher symmetry of space group Imm2."]}, "run_times": {"this_property": ["r²SCAN+SOC single point with band energies (11 atoms, 48 k-points, with a search for the band edges over many further k-points): 3.8 min on 16 vCPUs (Intel Xeon)."]}}